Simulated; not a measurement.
{"formula": "SnBSe3", "space_group": "P1", "property": "Mössbauer parameters", "of": {"nucleus": "119Sn"}, "method": {"name": "r²SCAN+rVV10", "program": "dft", "known_error": "In our tests its isomer shifts missed 27 measured ones by 0.12 mm/s on average, and its splittings were typically a quarter off, and too large for tin(II)."}, "notes": ["The parameters are for atoms at rest. Velocities are for the γ ray of 23.87 keV. The splitting has the sign of eQVzz, for the excited level's tabulated quadrupole moment Q of −132 mb (Stone, IAEA, INDC(NDS)-0833, 2021). A site's number counts its element's sites in the structure's order.", "The isomer shift is against CaSnO₃ or SnO₂, from the density at the nucleus by a straight line that is fitted to the measured shifts of 27 sites. How well it ranks similar crystals hasn't been tested.", "Spin–orbit coupling is left out, which can move the gradients at and beside Sn. In our tests it moved some heavy elements' by next to nothing, and Bi's in Bi₂Se₃ by over half."], "caution": "The crystal's structure or ground state is in some doubt; see the notes after the results.", "values": {"sites": {"Sn1": {"isomer_shift_mm_per_s": 3.42, "quadrupole_splitting_mm_per_s": 1.4, "Vzz_1e21_V_per_m2": -16.7, "asymmetry": 0.25, "Vzz_axis": "at 24° to its shortest bond (to Se)"}, "Sn2": {"isomer_shift_mm_per_s": 3.04, "quadrupole_splitting_mm_per_s": 1.47, "Vzz_1e21_V_per_m2": -16.6, "asymmetry": 0.66, "Vzz_axis": "at 34° to its shortest bond (to Se)"}}, "mean_isomer_shift_mm_per_s": 3.23}, "structure": {"cell": {"a": 6.45, "b": 6.725, "c": 6.816, "alpha": 97.11, "beta": 115.79, "gamma": 105.38}, "sites": [["Sn", "1a", 0, 0, 0], ["Sn", "1a", 0.4693, 0.5742, 0.3275], ["B", "1a", 0.3356, 0.3229, 0.8059], ["B", "1a", 0.8563, 0.3913, 0.7719], ["Se", "1a", 0.0042, 0.6631, 0.6865], ["Se", "1a", 0.4182, 0.654, 0.8976], ["Se", "1a", 0.4679, 0.2164, 0.0933], ["Se", "1a", 0.4722, 0.2446, 0.5972], ["Se", "1a", 0.9563, 0.1648, 0.6336], ["Se", "1a", 0.9803, 0.4548, 0.1128]], "relaxed_in": "r²SCAN+rVV10", "starting_structure": "a calculated one from the Alexandria database"}, "ground_state": {"method": "r²SCAN+rVV10", "program": "dft", "energy_above_hull_meV_per_atom": 121, "magnetic_order": "none"}, "notes_on_the_results": {"notes": ["By Löwdin's projections, Sn1's valence shell holds 1.87 s and 1.75 p electrons, of which the p orbital along the axis of Vzz holds 0.71 electrons, and the two across it 0.52 each on average; Sn2's valence shell holds 1.76 s and 1.90 p electrons, of which the p orbital along the axis of Vzz holds 0.76 electrons, and the two across it 0.57 each on average. These counts move charge from anions to cations, so they compare only between sites with like neighbours, and to about 0.03 electron. In our tests an imbalance of under 0.2 electron followed the gradient poorly. In a few test crystals an s electron was worth about +3.6 mm/s of shift, and a p electron −0.4.", "The remaining notes are on the crystal's structure and ground state.", "At its size, the gap in r²SCAN+rVV10 is typically 20 to 40% too narrow, by our tests, and can be under half the real one."]}, "run_times": {"this_property": ["r²SCAN+rVV10 single point with electric field gradients (10 atoms, 180 k-points): 22 s on 16 vCPUs (AMD EPYC).", "r²SCAN+rVV10 single point (10 atoms, 180 k-points): 29 s on 16 vCPUs (AMD EPYC).", "Together these used 14 vCPU-minutes."]}}